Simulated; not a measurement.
{"material": "SrSnO₃/BaTi₀.₂₅Ge₀.₇₅O₃ on BaTi₀.₂₅Ge₀.₇₅O₃(001)", "family": "junctions of perovskite oxides", "design": {"substrate": "BaTi0.25Ge0.75O3", "face": "001", "first": "SrSnO3", "second": "BaTi0.25Ge0.75O3"}, "junction": "SrSnO₃/BaTi₀.₂₅Ge₀.₇₅O₃ on BaTi₀.₂₅Ge₀.₇₅O₃(001)", "structure": "perovskite", "substrate": "BaTi₀.₂₅Ge₀.₇₅O₃", "face": "(001)", "method": {"program": "dft", "version": "0.2.0 for most permittivities and relaxations of superlattices", "settings": "PAW at 520 eV. Each layer is relaxed in r²SCAN as a strained bulk crystal. Its band edges are those of a dielectric-dependent hybrid, which is PBE0 with its share of exact exchange set once to the inverse of the layer's electronic permittivity in r²SCAN. r²SCAN adds the shifts from a finer k-mesh and from spin–orbit coupling. The potentials at the atoms of an r²SCAN superlattice line up the two layers, whose middles are held while the interfaces relax, and the barriers are the mean of its two interfaces'."}, "check_against_measurements": {"summary": "The barrier for holes was compared with five measured junctions (Schafranek et al., 2011; Treske et al., 2015; Baniecki et al., 2017; Kim et al., 2019; Hoffmann et al., 2026), which are too few for a verdict. Two of the five are photoemission values that their authors think 0.3 and 0.4 eV too small, and two more junctions were left out since laboratories disagree. Its mean error was 0.58 eV in a value, more than the measured values' mean size of 0.34 eV, and 0.43 eV in a change between two junctions, which beats predicting no change (0.73 eV) only through one of the five. Two barriers calculated as 1.1 eV were measured as 0.16 and 0.30 eV, and one calculated as −0.54 eV as 0.15 eV. HSE06, which hadn't been chosen beforehand, did better on the same five, with 0.37 eV in a value and 0.16 eV in a change. The barrier for electrons did worse than predicting no change, with a mean error of 1.2 eV on six junctions, whose values were derived from valence offsets and gaps, or from tunnelling fits that their authors call underestimates (Kim et al., 2017 and 2019; Cho et al., 2021). Alloys and the gaps are unchecked.", "properties": {"barrier for holes": {"bar": "missed, with too few cases, an error in a change of 0.43 eV, against a bar of 0.35 and 0.73 for predicting no change, and an error in a value of 0.58 eV, against a bar of 0.17", "least_change_taken_as_resolved": "0.75 eV"}}, "failed": {"barrier for electrons": "an error in a change of 0.83 eV, against a bar of 0.13 and 0.27 for predicting no change"}}, "warnings": "An alloy is one small ordered cell, the interfaces are undoped, and the atoms don't vibrate. Whether a layer could be grown, or would relax its strain, separate or take another structure, is untested. Each bulk layer keeps a centre of inversion, so a ferroelectric is calculated unpolarised. The superlattice's free planes can polarise. In five junctions with a titanate, barring their moves in the plane changed the r²SCAN line-up by up to 0.05 eV. Relaxed in the DFT code's r²SCAN, eleven alloys' lattice constants lay from 0.1% below to 0.8% above the interpolated ones, so an alloy's strains can be out by that much. Two B cations in equal amounts are in rock-salt order, whose gap may be far from a random alloy's. The layers share an AO plane at one interface and a BO₂ plane at the other, and the barriers are the mean of the two. Those planes leave no charge even where the cations' valences differ, so any electron gas is left out.", "definitions": "The barrier for electrons is the second layer's conduction edge less the first's, and that for holes is the first's valence edge less the second's. Of the four methods, the last is the result, and the only one that the check against measurements speaks of. The substrate only sets the lattice in the plane. Strain is positive under tension, against a lattice that in an alloy is interpolated linearly between calculated ones.", "barriers_from_the_first_layer_into_the_second_eV": {"r²SCAN": {"electrons": -0.391, "holes": -0.501}, "HSE06": {"electrons": -0.331, "holes": -0.478}, "dielectric-dependent hybrid": {"electrons": -0.516, "holes": -0.867}, "that hybrid with spin–orbit coupling": {"electrons": -0.519, "holes": -0.869}}, "calculated_alignment": "straddling (type I)", "layers": [{"material": "SrSnO₃", "is_an_ordered_model_of_an_alloy": false, "strains_along_the_cell_vectors_in_the_plane_percent": [-2.71, -2.71], "principal_strains_in_the_plane_percent": [-2.71, -2.71], "strain_along_the_growth_percent": 3.0, "mean_bonds_A": {"Sn–O": 2.042}, "mean_B_O_B_angles_degrees": {"in the plane": 153.9, "across the plane": 179.9}, "electronic_permittivity_r2scan": 3.93, "share_of_exact_exchange": 0.255, "orbitals_of_the_edges_r2scan": {"valence": {"O 2p": 0.986, "Sr 4p": 0.009}, "conduction": {"O 2s": 0.256, "O 2p": 0.146, "Sn 5s": 0.509, "Sr 4s": 0.007, "Sr 5s": 0.081}}, "gap_eV": {"r²SCAN": 2.892, "HSE06": 3.836, "dielectric-dependent hybrid": 4.614, "that hybrid with spin–orbit coupling": 4.619}, "structure_before_relaxing_A": {"symbols": ["O", "O", "O", "O", "O", "O", "O", "O", "O", "O", "O", "O", "Sn", "Sn", "Sn", "Sn", "Sr", "Sr", "Sr", "Sr"], "cell": [[5.568, 0.0, 0.0], [0.0, 5.568, 0.0], [0.0, 0.0, 8.228448]], "positions": [[1.2528, 1.5312, -0.2057], [4.0368, 1.2528, 0.2057], [1.5312, 4.3152, -0.2057], [4.3152, 4.0368, 0.2057], [0.278416, 0.0, 2.057112], [2.505584, 2.784, 2.057112], [1.5312, 1.2528, 4.319923], [4.3152, 1.5312, 3.908524], [1.2528, 4.0368, 4.319923], [4.0368, 4.3152, 3.908524], [-0.278416, 0.0, 6.171336], [3.062416, 2.784, 6.171336], [0.0, 0.0, 0.0], [2.784, 2.784, 0.0], [0.0, 0.0, 4.114224], [2.784, 2.784, 4.114224], [2.784, 0.0, 2.057112], [0.0, 2.784, 2.057112], [2.784, 0.0, 6.171336], [0.0, 2.784, 6.171336]]}, "structure_after_relaxing_A": {"symbols": ["O", "O", "O", "O", "O", "O", "O", "O", "O", "O", "O", "O", "Sn", "Sn", "Sn", "Sn", "Sr", "Sr", "Sr", "Sr"], "cell": [[5.568, 0.0, 0.0], [0.0, 5.568, 0.0], [0.0, 0.000545, 8.336823]], "positions": [[1.068743, 1.715807, 8.337655], [3.852743, 1.068738, -0.000833], [1.715257, 4.499807, 8.337655], [4.499257, 3.852738, -0.000833], [-0.001377, 0.000136, 2.084206], [2.785377, 2.784136, 2.084206], [1.715257, 1.069011, 4.167579], [4.499257, 1.715534, 4.169244], [1.068743, 3.853011, 4.167579], [3.852743, 4.499534, 4.169244], [5.569377, 0.000409, 6.252617], [2.782623, 2.784409, 6.252617], [-0.0, -0.0, -0.0], [2.784, 2.784, -0.0], [-0.0, 0.000273, 4.168411], [2.784, 2.784273, 4.168411], [2.784264, 0.000136, 2.084206], [-0.000264, 2.784136, 2.084206], [2.783736, 0.000409, 6.252617], [0.000264, 2.784409, 6.252617]]}}, {"material": "BaTi₀.₂₅Ge₀.₇₅O₃", "is_an_ordered_model_of_an_alloy": true, "strains_along_the_cell_vectors_in_the_plane_percent": [0.0, 0.0], "principal_strains_in_the_plane_percent": [0.0, 0.0], "strain_along_the_growth_percent": -0.16, "mean_bonds_A": {"Ti–O": 2.004, "Ge–O": 1.955}, "mean_B_O_B_angles_degrees": {"in the plane": 180.0, "across the plane": 180.0}, "electronic_permittivity_r2scan": 5.1, "share_of_exact_exchange": 0.196, "orbitals_of_the_edges_r2scan": {"valence": {"O 2p": 1.0}, "conduction": {"O 2s": 0.167, "O 2p": 0.24, "Ti 4s": 0.03, "Ti 3d": 0.019, "Ge 4s": 0.529, "Ba 6s": 0.009}}, "gap_eV": {"r²SCAN": 2.0, "HSE06": 3.026, "dielectric-dependent hybrid": 3.23, "that hybrid with spin–orbit coupling": 3.231}, "structure_before_relaxing_A": {"symbols": ["O", "O", "O", "O", "O", "O", "O", "O", "O", "O", "O", "O", "Ti", "Ge", "Ge", "Ge", "Ba", "Ba", "Ba", "Ba"], "cell": [[5.568, 0.0, 0.0], [0.0, 5.568, 0.0], [0.0, 0.0, 7.874]], "positions": [[1.2528, 1.5312, -0.196859], [4.0368, 1.2528, 0.196859], [1.5312, 4.3152, -0.196859], [4.3152, 4.0368, 0.196859], [0.278388, 0.0, 1.9685], [2.505612, 2.784, 1.9685], [1.2528, 1.5312, 4.133859], [4.0368, 1.2528, 3.740141], [1.5312, 4.3152, 4.133859], [4.3152, 4.0368, 3.740141], [-0.278388, 0.0, 5.9055], [3.062388, 2.784, 5.9055], [0.0, 0.0, 0.0], [2.784, 2.784, 0.0], [0.0, 0.0, 3.937], [2.784, 2.784, 3.937], [2.784, 0.0, 1.9685], [0.0, 2.784, 1.9685], [2.784, 0.0, 5.9055], [0.0, 2.784, 5.9055]]}, "structure_after_relaxing_A": {"symbols": ["O", "O", "O", "O", "O", "O", "O", "O", "O", "O", "O", "O", "Ti", "Ge", "Ge", "Ge", "Ba", "Ba", "Ba", "Ba"], "cell": [[5.568, 0.0, 0.0], [0.0, 5.568, 0.0], [-3e-06, 8e-06, 7.861071]], "positions": [[1.416256, 1.416263, 7.861069], [4.151725, 1.416275, 2e-06], [1.416273, 4.151732, 7.861068], [4.151741, 4.151745, 1e-06], [1e-06, 5e-06, 2.005241], [2.783997, 2.784001, 1.993712], [1.391961, 1.391966, 3.930537], [4.176386, 1.391618, 3.930532], [1.391611, 4.17639, 3.930539], [4.176036, 4.176041, 3.930534], [5.567997, 3e-06, 5.85583], [2.784, 2.784006, 5.867359], [0.0, -0.0, -0.0], [2.784, 2.784, -0.0], [-1e-06, 4e-06, 3.930535], [2.783999, 2.784004, 3.930535], [2.784, 2e-06, 1.987472], [-1e-06, 2.784003, 1.98747], [2.783997, 5e-06, 5.873599], [-2e-06, 2.784004, 5.873601]]}}], "superlattice": {"thicknesses_A": {"BaTi₀.₂₅Ge₀.₇₅O₃": 21.6, "SrSnO₃": 27.1}, "atoms_held": [1, 3, 6, 8, 11, 14, 17, 20, 23, 26, 29, 31, 34, 36, 39, 42, 45, 48, 51, 53, 56, 59, 63, 66, 70, 73, 76, 79, 82, 85, 89, 92, 95, 98, 102, 105, 108, 111, 115, 118], "structure_before_relaxing_A": {"symbols": ["O", "O", "O", "O", "O", "O", "O", "O", "O", "O", "O", "O", "O", "O", "O", "O", "O", "O", "O", "O", "O", "O", "O", "O", "O", "O", "O", "O", "O", "O", "O", "O", "O", "Ti", "Ti", "Ti", "Ge", "Ge", "Ge", "Ge", "Ge", "Ge", "Ge", "Ge", "Ba", "Ba", "Ba", "Ba", "Ba", "Ba", "Ba", "Ba", "Ba", "Ba", "Ba", "O", "O", "O", "O", "O", "O", "O", "O", "O", "O", "O", "O", "O", "O", "O", "O", "O", "O", "O", "O", "O", "O", "O", "O", "O", "O", "O", "O", "O", "O", "O", "O", "O", "O", "O", "O", "O", "O", "O", "Sn", "Sn", "Sn", "Sn", "Sn", "Sn", "Sn", "Sn", "Sn", "Sn", "Sn", "Sn", "Sn", "Sr", "Sr", "Sr", "Sr", "Sr", "Sr", "Sr", "Sr", "Sr", "Sr", "Sr", "Sr", "Sr"], "cell": [[5.568, 0.0, 0.0], [0.0, 5.568, 0.0], [-8e-06, 0.001793, 48.71262]], "positions": [[1.416259, 1.416255, -2e-06], [1.416256, 1.416263, 7.861069], [1.416253, 1.416271, 15.72214], [4.151722, 1.416283, 7.861073], [4.151719, 1.416291, 15.722144], [1.416276, 4.151724, -3e-06], [1.416273, 4.151732, 7.861068], [1.41627, 4.15174, 15.722139], [4.151738, 4.151753, 7.861072], [4.151735, 4.151761, 15.722143], [1e-06, 5.568005, 2.005241], [-2e-06, 5.568013, 9.866312], [5.567995, 5.568021, 17.727383], [2.783997, 2.784001, 1.993712], [2.783994, 2.784009, 9.854783], [2.783991, 2.784017, 17.715854], [1.391961, 1.391966, 3.930537], [1.391958, 1.391974, 11.791608], [1.391955, 1.391982, 19.652679], [4.176386, 1.391618, 3.930532], [4.176383, 1.391626, 11.791603], [4.17638, 1.391634, 19.652674], [1.391611, 4.17639, 3.930539], [1.391608, 4.176398, 11.79161], [1.391605, 4.176406, 19.652681], [4.176036, 4.176041, 3.930534], [4.176033, 4.176049, 11.791605], [4.17603, 4.176057, 19.652676], [5.567997, 5.568003, 5.85583], [5.567994, 5.568011, 13.716901], [2.784, 2.784006, 5.867359], [2.783997, 2.784014, 13.72843], [2.783994, 2.784022, 21.589501], [-0.0, 0.0, 0.0], [5.567997, 5.568008, 7.861071], [5.567994, 5.568016, 15.722142], [2.783997, 2.784008, 7.861071], [2.783994, 2.784016, 15.722142], [-1e-06, 5.568004, 3.930535], [5.567996, 5.568012, 11.791606], [5.567993, 5.56802, 19.652677], [2.783999, 2.784004, 3.930535], [2.783996, 2.784012, 11.791606], [2.783993, 2.78402, 19.652677], [2.784, 5.568002, 1.987472], [2.783997, 5.56801, 9.848543], [2.783994, 5.568018, 17.709614], [5.567999, 2.784003, 1.98747], [5.567996, 2.784011, 9.848541], [5.567993, 2.784019, 17.709612], [2.783997, 5.568005, 5.873599], [2.783994, 5.568013, 13.73467], [5.567998, 2.784004, 5.873601], [5.567995, 2.784012, 13.734672], [5.567992, 2.78402, 21.595743], [1.068735, 1.71542, 23.702983], [1.068735, 1.715965, 32.039806], [1.068735, 1.71651, 40.376629], [3.852735, 1.068896, 23.701318], [3.852735, 1.069441, 32.038141], [3.852735, 1.069986, 40.374964], [3.852735, 1.070531, 48.711787], [1.715249, 4.49942, 23.702983], [1.715249, 4.499965, 32.039806], [1.715249, 4.50051, 40.376629], [4.499249, 3.852896, 23.701318], [4.499249, 3.853441, 32.038141], [4.499249, 3.853986, 40.374964], [4.499249, 3.854531, 48.711787], [5.566615, 5.568294, 25.786357], [5.566615, 5.568839, 34.12318], [5.566615, 5.569384, 42.460003], [2.785369, 2.784294, 25.786357], [2.785369, 2.784839, 34.12318], [2.785369, 2.785384, 42.460003], [1.715249, 1.069169, 27.86973], [1.715249, 1.069714, 36.206553], [1.715249, 1.070259, 44.543376], [4.499249, 1.715692, 27.871395], [4.499249, 1.716237, 36.208218], [4.499249, 1.716782, 44.545041], [1.068735, 3.853169, 27.86973], [1.068735, 3.853714, 36.206553], [1.068735, 3.854259, 44.543376], [3.852735, 4.499692, 27.871395], [3.852735, 4.500237, 36.208218], [3.852735, 4.500782, 44.545041], [0.001369, 5.568022, 21.617945], [0.001369, 5.568567, 29.954768], [0.001369, 5.569112, 38.291591], [0.001369, 5.569657, 46.628414], [2.782615, 2.784567, 29.954768], [2.782615, 2.785112, 38.291591], [2.782615, 2.785657, 46.628414], [5.567992, 5.568158, 23.702151], [5.567992, 5.568703, 32.038974], [5.567992, 5.569248, 40.375797], [2.783992, 2.784158, 23.702151], [2.783992, 2.784703, 32.038974], [2.783992, 2.785248, 40.375797], [2.784, 2.784, 0.0], [5.567992, 5.568431, 27.870562], [5.567992, 5.568976, 36.207385], [5.567992, 5.569521, 44.544208], [2.783992, 2.784431, 27.870562], [2.783992, 2.784976, 36.207385], [2.783992, 2.785521, 44.544208], [2.784256, 5.568294, 25.786357], [2.784256, 5.568839, 34.12318], [2.784256, 5.569384, 42.460003], [5.567728, 2.784294, 25.786357], [5.567728, 2.784839, 34.12318], [5.567728, 2.785384, 42.460003], [2.783728, 5.568022, 21.617945], [2.783728, 5.568567, 29.954768], [2.783728, 5.569112, 38.291591], [2.783728, 5.569657, 46.628414], [0.000256, 2.784567, 29.954768], [0.000256, 2.785112, 38.291591], [0.000256, 2.785657, 46.628414]]}, "structure_after_relaxing_A": {"symbols": ["O", "O", "O", "O", "O", "O", "O", "O", "O", "O", "O", "O", "O", "O", "O", "O", "O", "O", "O", "O", "O", "O", "O", "O", "O", "O", "O", "O", "O", "O", "O", "O", "O", "Ti", "Ti", "Ti", "Ge", "Ge", "Ge", "Ge", "Ge", "Ge", "Ge", "Ge", "Ba", "Ba", "Ba", "Ba", "Ba", "Ba", "Ba", "Ba", "Ba", "Ba", "Ba", "O", "O", "O", "O", "O", "O", "O", "O", "O", "O", "O", "O", "O", "O", "O", "O", "O", "O", "O", "O", "O", "O", "O", "O", "O", "O", "O", "O", "O", "O", "O", "O", "O", "O", "O", "O", "O", "O", "O", "Sn", "Sn", "Sn", "Sn", "Sn", "Sn", "Sn", "Sn", "Sn", "Sn", "Sn", "Sn", "Sn", "Sr", "Sr", "Sr", "Sr", "Sr", "Sr", "Sr", "Sr", "Sr", "Sr", "Sr", "Sr", "Sr"], "cell": [[5.568, 0.0, 0.0], [0.0, 5.568, 0.0], [-8e-06, 0.001793, 48.71262]], "positions": [[1.311699, 1.402787, 48.587878], [1.416256, 1.416263, 7.861069], [1.414795, 1.418409, 15.726906], [4.151722, 1.416283, 7.861073], [4.151899, 1.417469, 15.726702], [1.402487, 4.256899, 48.586321], [1.416273, 4.151732, 7.861068], [1.415981, 4.150775, 15.726726], [4.151738, 4.151753, 7.861072], [4.153088, 4.149853, 15.726873], [0.000179, 5.566314, 2.033472], [5.567998, 5.568013, 9.866312], [5.567765, 5.568135, 17.731103], [2.783812, 2.78407, 2.035541], [2.783994, 2.784009, 9.854783], [2.783796, 2.784006, 17.721455], [1.4005, 1.396197, 3.932906], [1.391958, 1.391974, 11.791608], [1.418792, 1.365717, 19.676535], [4.171455, 1.400338, 3.932519], [4.176383, 1.391626, 11.791603], [4.169414, 1.382747, 19.674521], [1.396456, 4.166852, 3.933047], [1.391608, 4.176398, 11.79161], [1.397842, 4.185252, 19.674132], [4.167051, 4.171276, 3.932667], [4.176033, 4.176049, 11.791605], [4.148701, 4.202445, 19.676495], [5.567751, 5.567726, 5.852017], [5.567994, 5.568011, 13.716901], [2.784093, 2.783731, 5.885517], [2.783997, 2.784014, 13.72843], [2.78351, 2.784454, 21.543483], [-0.000649, -0.000642, -0.147224], [5.567997, 5.568008, 7.861071], [5.567998, 5.568063, 15.725222], [2.783997, 2.784008, 7.861071], [2.78399, 2.784065, 15.721377], [5.567607, 5.567981, 3.915298], [5.567996, 5.568012, 11.791606], [5.567833, 5.568117, 19.664095], [2.78364, 2.784228, 3.958428], [2.783996, 2.784012, 11.791606], [2.783754, 2.784299, 19.654902], [2.783194, 5.568546, 1.99469], [2.783997, 5.56801, 9.848543], [2.783921, 5.568216, 17.711772], [5.567476, 2.784105, 1.994641], [5.567996, 2.784011, 9.848541], [5.567938, 2.784131, 17.719824], [2.783929, 5.567905, 5.876231], [2.783994, 5.568013, 13.73467], [5.567884, 2.784065, 5.876214], [5.567995, 2.784012, 13.734672], [5.567607, 2.783984, 21.572064], [1.113592, 1.670122, 23.775053], [1.068735, 1.715965, 32.039806], [1.06946, 1.716334, 40.376862], [3.873478, 1.089806, 23.64349], [3.852735, 1.069441, 32.038141], [3.853399, 1.070864, 40.376148], [4.164491, 1.310879, 48.588609], [1.693767, 4.478202, 23.645108], [1.715249, 4.499965, 32.039806], [1.715358, 4.500131, 40.376174], [4.45386, 3.897898, 23.774964], [4.499249, 3.853441, 32.038141], [4.498753, 3.854352, 40.375381], [4.257568, 4.164582, 48.586968], [5.566925, 5.568934, 25.779257], [5.566615, 5.568839, 34.12318], [5.568401, 5.567786, 42.454993], [2.784815, 2.783498, 25.778595], [2.785369, 2.784839, 34.12318], [2.783959, 2.786401, 42.456725], [1.716812, 1.067334, 27.859662], [1.715249, 1.069714, 36.206553], [1.718171, 1.06313, 44.547053], [4.500069, 1.716457, 27.873217], [4.499249, 1.716237, 36.208218], [4.506096, 1.719144, 44.545707], [1.067693, 3.852089, 27.871155], [1.068735, 3.853714, 36.206553], [1.06223, 3.851368, 44.549568], [3.85104, 4.501123, 27.860339], [3.852735, 4.500237, 36.208218], [3.850348, 4.507048, 44.54822], [-7.9e-05, 5.56786, 21.547166], [0.000987, 5.568099, 29.952723], [0.001369, 5.569112, 38.291591], [-0.000227, 5.569562, 46.634377], [2.782692, 2.784671, 29.952606], [2.782615, 2.785112, 38.291591], [2.785545, 2.782482, 46.590701], [5.567561, 5.568064, 23.690444], [5.567992, 5.568703, 32.038974], [5.568318, 5.569259, 40.372427], [2.783664, 2.783992, 23.688482], [2.783992, 2.784703, 32.038974], [2.784082, 2.785388, 40.371649], [2.783735, 2.783432, -0.065512], [5.567896, 5.568268, 27.863773], [5.567992, 5.568976, 36.207385], [5.568061, 5.569534, 44.534332], [2.783864, 2.784198, 27.863317], [2.783992, 2.784976, 36.207385], [2.784181, 2.785304, 44.532528], [2.784021, 5.568274, 25.748292], [2.784256, 5.568839, 34.12318], [2.784614, 5.569561, 42.457606], [5.567589, 2.783935, 25.801768], [5.567728, 2.784839, 34.12318], [5.568201, 2.785958, 42.457578], [2.78362, 5.568046, 21.497103], [2.783755, 5.568201, 29.946208], [2.783728, 5.569112, 38.291591], [2.783217, 5.570266, 46.657944], [0.000153, 2.784355, 29.953096], [0.000256, 2.785112, 38.291591], [-0.000383, 2.786287, 46.658105]]}}, "run_times": ["r²SCAN relaxation of a strained layer in the DFT code, 4 runs (20 atoms): 34 to 53 s each on 16 vCPUs (AMD EPYC, Intel Xeon).", "r²SCAN bands and permittivity of a strained layer in the DFT code, 2 runs (20 atoms): 59 to 68 s each on 16 vCPUs (AMD EPYC).", "r²SCAN, HSE06, dielectric-dependent hybrid and spin–orbit levels of a strained layer in the DFT code, 2 runs (20 atoms): 91 to 100 s each on 16 vCPUs (AMD EPYC).", "r²SCAN relaxation of the superlattice (120 atoms): 234 s on 16 vCPUs (AMD EPYC)."]}